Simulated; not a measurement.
{"formula": "C13H11Cl2CuN3OS", "space_group": "P-1", "property": "magnetic ground state among collinear orders", "method": {"name": "r²SCAN+rVV10", "program": "dft", "known_error": "On insulators without a U in our tests, it told rightly whether a magnet has a net moment or is an antiferromagnet in 124 of 135, missed measured ordered moments by 0.4 μB on average, and gave an order to 9 of 22 that really have none. Its competing phases and elements may have used any of our builds. Put on one zero, their energies agreed within 0.13 meV per atom in nine of ten, but about one magnetic run in fifty ended in another state."}, "notes": ["The moments are spins alone, and a site's is that within a sphere whose radius is about 0.4 of its atom's shortest bond.", "A label such as N3 counts that element's sites, in the structure's order.", "r²SCAN binds monovalent Cu in halides too weakly against divalent Cu and the metal, by 0.3 to 0.5 eV for each Cu atom in our tests against measurement. So it makes the real CuCl, CuBr and CuI unstable, and halides with less Cu too stable.", "Without a U, the gap in r²SCAN+rVV10 of a compound with moments on an open d shell can be several times too narrow."], "caution": "Some of these results are doubtful; see the notes after them.", "values": {"magnetic_order": "ferromagnetic", "kind_of_order_is_decided_in_this_method": false, "net_moment_μB_per_formula_unit": 1.0, "magnetisation_T": 0.033, "site_moments_μB": {"Cu": 0.54, "N3": 0.03, "S": 0.06, "Cl1": 0.08, "Cl2": 0.08}, "list_of_orders": [{"order": "spins opposed in half of the Cu–Cu pairs at 5.66 Å, all at 6.03 Å and all at 8.38 Å", "energy_meV_per_magnetic_atom": -0.6}, {"order": "spins opposed in all of the Cu–Cu pairs at 5.66 Å, none at 6.03 Å and all at 8.38 Å", "energy_meV_per_magnetic_atom": -0.5}, {"order": "spins opposed in none of the Cu–Cu pairs at 5.66 Å, all at 6.03 Å and all at 8.38 Å", "energy_meV_per_magnetic_atom": -0.5}, {"order": "spins opposed in half of the Cu–Cu pairs at 5.66 Å, none at 6.03 Å and all at 8.38 Å", "energy_meV_per_magnetic_atom": -0.4}, {"order": "parallel spins", "energy_meV_per_magnetic_atom": 0}]}, "structure": {"cell": {"a": 7.615, "b": 9.152, "c": 11.239, "alpha": 108.93, "beta": 91.65, "gamma": 105.39}, "sites": [["Cu", "2i", 0.3332, 0.2449, 0.1125], ["C", "2i", 0.0478, 0.4954, 0.7037], ["C", "2i", 0.0889, 0.5873, 0.8313], ["C", "2i", 0.2252, 0.0037, 0.4731], ["C", "2i", 0.2082, 0.0543, 0.6016], ["C", "2i", 0.1868, 0.4506, 0.637], ["C", "2i", 0.2812, 0.8577, 0.0814], ["C", "2i", 0.2699, 0.6378, 0.8861], ["C", "2i", 0.2921, 0.8719, 0.419], ["C", "2i", 0.3138, 0.8092, 0.2831], ["C", "2i", 0.2554, -0.0264, 0.6769], ["C", "2i", 0.3404, 0.7915, 0.496], ["C", "2i", 0.3215, 0.842, 0.6238], ["C", "2i", 0.3642, 0.5082, 0.6986], ["O", "2i", 0.349, 0.6809, 0.2357], ["N", "2i", 0.2893, 0.902, 0.2101], ["N", "2i", 0.3144, 0.7189, 0.0184], ["N", "2i", 0.4074, 0.6053, 0.8205], ["H", "2i", 0.0161, 0.3811, 0.1109], ["H", "2i", 0.0917, 0.5418, 0.3416], ["H", "2i", 0.1846, 0.0678, 0.4166], ["H", "2i", 0.1574, 0.157, 0.6437], ["H", "2i", 0.27, 1.0125, 0.2536], ["H", "2i", 0.1603, 0.3752, 0.5377], ["H", "2i", 0.2416, 0.0144, 0.777], ["H", "2i", 0.3514, 0.6578, 0.073], ["H", "2i", 0.3941, 0.6905, 0.4543], ["H", "2i", 0.3612, 0.7807, 0.6831], ["H", "2i", 0.5212, 0.5174, 0.3499], ["S", "2i", 0.2304, 0.9742, 1.0014], ["Cl", "2i", 0.2383, 0.2583, 0.2994], ["Cl", "2i", 0.2545, 0.3102, 0.9499]], "relaxed_in": "r²SCAN+rVV10", "starting_structure": "a measured one from the Crystallography Open Database"}, "ground_state": {"method": "r²SCAN+rVV10", "program": "dft", "energy_above_hull_meV_per_atom": 259}, "notes_on_the_results": {"notes": ["By their coarse meshes of k-points, the list's energies can be several meV off.", "The lowest orders that were compared lie within 1 meV per magnetic atom of each other, so in this method the crystal would order only below about 10 K, if at all, unless other pairs of spins couple more strongly.", "The crystal's relaxation moved far from the starting structure.", "Its volume ends 6% smaller than in the measured structure from which it began. The calculation leaves out thermal and zero-point expansion.", "The magnetic order is undecided, since the lowest states are too close to rank with confidence. One of them has opposed spins and no net moment, and the values are for another.", "No state is clearly lower than this one, of those found from 22 collinear starts. The list's distances and energies, per Cu, are from rougher runs with fewer k-points, on the structure relaxed from parallel spins. With the full k-points, and relaxed only where that promised a gain, the best other state lies 0.6 meV per Cu lower. That is so slight that parallel spins are shown by convention. The gap depends on the order: in r²SCAN+rVV10 and on the same k-points, another state, with opposed spins and no net moment, has a gap that is 0.10 eV wider. The list leaves out further states, from −0.4 up."]}}